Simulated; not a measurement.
{"formula": "Sc2Fe3Ga", "space_group": "R-3m", "property": "relaxed structure and formation energy", "method": {"name": "r²SCAN", "program": "dft", "known_error": "On magnetic metals in our tests, it missed measured formation enthalpies by 0.08 eV per atom and volumes by 2% on average. Its competing phases and elements may have used one too. Put on one zero, their energies agreed within 0.13 meV per atom in nine of ten, but about one magnetic run in fifty ended in another state."}, "notes": ["A learned potential took the relaxation's first steps, and DFT finished it. No distortion of lower symmetry was looked for, except any that an order of spins or orbitals brings, so the crystal may be unstable against one.", "The hull is built from a list of measured and predicted phases of these elements, in the same method. Most of those were relaxed by a learned potential and then loosely by DFT, which in a few left the potential's cell as it was.", "In our tests the cohesive energies of 22 transition metals missed by 0.4 eV per atom on average, and a compound carries its elements' errors in proportion.", "The states at the Fermi level are averaged over about 0.1 eV.", "r²SCAN puts the magnetic metals Cr, Fe and Co too low in energy beside many of their compounds, so one that has been made can seem unstable, most of all where that element is among its competing phases. In our tests, the formation energies of CoSb, Co₂P, Zr₂Co, HfCo₂, FeGe, FeSi and Cr₃Si lay about 0.1 to 0.2 eV per atom above measured ones, but those of Pt's alloys with Cr or Fe (CrPt₃, FePt, FePt₃ and Fe₃Pt) lay about as far below.", "r²SCAN can give a metal moments that are too large, or that the real one lacks, and can choose the wrong order."], "values": {"formation_energy_eV_per_atom": -0.289, "energy_above_hull_meV_per_atom": 22, "cohesive_energy_eV_per_atom": 4.44, "band_gap_eV": 0.0, "states_at_fermi_level_per_eV_per_atom": 0.61, "unenhanced_sommerfeld_coefficient_mJ_per_K2_per_mol_of_atoms": 1.43, "density_g_per_cm3": 5.96, "volume_Å3_per_atom": 15.19, "magnetic_order": "antiferromagnetic", "kind_of_order_is_decided_in_this_method": true, "net_moment_μB_per_formula_unit": 0.0, "dimensions_of_bonding": 3, "is_polar": false, "nearest_neighbours_Å": {"Fe–Fe": 2.52, "Fe–Ga": 2.53, "Sc–Fe": 2.95}, "neighbours": {"Sc": "9 Fe (6 at 2.95 and 3 at 2.99 Å), 3 Ga at 2.96 Å and 4 Sc (1 at 3.05 and 3 at 3.11 Å)", "Fe": "4 Fe at 2.52 Å, 2 Ga at 2.53 Å and 6 Sc (4 at 2.95 and 2 at 2.99 Å) [icosahedron]", "Ga": "6 Fe at 2.53 Å and 6 Sc at 2.96 Å [icosahedron]"}, "lowest_mixture_of_other_formulas": [{"formula": "Sc6Fe23", "space_group": "Fm-3m", "share_of_atoms": 0.63, "formation_energy_eV_per_atom": -0.105, "structure_is_by_analogy": true}, {"formula": "ScGa", "space_group": "Cmcm", "share_of_atoms": 0.188, "formation_energy_eV_per_atom": -0.683, "structure_is_from": "the Materials Project"}, {"formula": "Sc3Ga2", "space_group": "I4/mcm", "share_of_atoms": 0.181, "formation_energy_eV_per_atom": -0.643, "structure_is_from": "the Materials Project"}], "energy_above_that_mixture_meV_per_atom": 22}, "structure": {"cell": {"a": 5.041, "c": 12.419}, "sites": [["Sc", "6c", 0, 0, 0.3773], ["Fe", "9d", 0.5, 0, 0.5], ["Ga", "3a", 0, 0, 0]], "relaxed_in": "r²SCAN", "before_relaxation": {"source": "a calculated one from the Alexandria database", "space_group": "R-3m", "cell": {"a": 4.986, "c": 12.349}, "sites": [["Sc", "6c", 0, 0, 0.3788], ["Fe", "9d", 0.5, 0, 0.5], ["Ga", "3a", 0, 0, 0]]}}, "notes_on_the_results": {"notes": ["The formation energy is relative to hcp Sc (ferromagnetic in r²SCAN, unlike the real metal; the moments lower it by about 40 meV per atom), ferromagnetic bcc Fe and α-Ga.", "Another structure of this formula, one built by analogy with a form of Sc₂Fe₃Al, in space group P6_3/mmc, lies 7 meV per atom below the crystal. That structure has a formation energy of −0.297 eV per atom and 15.2 Å³ per atom, and is listed with 12 atoms in its primitive cell. On its own mesh of k-points, that structure's gap is zero in r²SCAN.", "The relaxed crystal is itself among the listed phases, one from Alexandria."]}, "run_times": {"relaxation_and_ground_state": ["The learned potential PET-OMat, first guess at the structure, which DFT may not use (6 atoms): 12 s on 4 vCPUs (AMD EPYC).", "r²SCAN single point, 2 runs (6 atoms, spin-polarised): 13 s (8×8×8 k-mesh, light settings) and 20 s (5×5×5 k-mesh) on 4 vCPUs (AMD EPYC).", "r²SCAN relaxation (6 atoms, 432 k-points, spin-polarised, 6 steps): 32 s on 4 vCPUs (Intel Xeon Platinum 8488C).", "r²SCAN relaxation (12 atoms, 240 k-points, spin-polarised, 7 steps): 5 s on one H100 GPU.", "r²SCAN single point, 11 runs: from 7 s (6 atoms, 8×8×8 k-mesh, spin-polarised, light settings) to 46 s (12 atoms, 256 k-points, spin-polarised, light settings) on 4 vCPUs, summing to 4.0 min.", "r²SCAN single point (12 atoms, 500 k-points, spin-polarised): 20 s on 16 vCPUs (AMD EPYC).", "r²SCAN single point with band energies (12 atoms, 512 k-points, bands at 150 k-points, spin-polarised): 15 s on 16 vCPUs (AMD EPYC).", "Together these used 31 vCPU-minutes and 5 s of an H100."]}}